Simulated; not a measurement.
{"formula": "Pb2Ge(SeO3)4", "space_group": "P2_1/c", "property": "orbital make-up of the electronic states", "method": {"name": "r²SCAN, with Löwdin's projections of the states", "program": "our DFT code", "known_error": "In our tests on 61 crystals, our DFT code and VASP agreed within 0.05 eV on a centre and 1 point on a share nine times in ten, but another choice of orbitals often changes a share by 10 to 60% of itself, and typically moves a centre by 0.1 eV, or by 0.3 for an early metal's d and 0.7 for a metal's p."}, "notes": ["Our DFT code projects the states on free atoms' orbitals, made orthogonal by Löwdin's method, and our own script averages over energy, so counts and shares are approximate.", "A shell's centre is the mean energy of the middle 80% of its filled states, over all its element's atoms, and its marks are the means around their 10% and 90% points. Its count includes its share of the bonds, so a formally empty shell has one too.", "What a shell has below the lowest energy that is counted, as in the 2s bands of N, O and F, is left out, so its count can be short.", "Energies are from the valence-band top, and states are counted down to −12 eV, or −17 for Pb 6s and Ge 4s. A shell may have gaps between its marks, so its centre is a mean and needn't be a level. Weight in a distant band can pull a mark far out, and the centre too.", "The shares of the highest filled and the lowest empty state are means over any states that are degenerate with them. Those within 0.3 eV can differ, since a flatter band nearby can outweigh that state.", "The rest of the states lies in shells that aren't named, such as most elements' outer s, or in no orbital, as between the atoms.", "These states are calculated without spin–orbit coupling, which would split Pb 6p and Se 4p.", "The remaining notes are on the crystal's structure and ground state.", "The gap in r²SCAN is typically 20 to 30% too narrow, by our tests.", "With spin–orbit coupling a gap in r²SCAN is usually too narrow, so it needn't be nearer the real one than the gap without."], "caution": "The crystal's structure or ground state is in some doubt; see the notes after the results.", "values": {"filled_shells": {"Pb 6s": {"electrons_per_atom": 1.9, "centre_eV": -5.25, "lower_mark_eV": -7.5, "upper_mark_eV": -0.5}, "Pb 6p": {"electrons_per_atom": 0.9, "centre_eV": -3.15, "lower_mark_eV": -6.5, "upper_mark_eV": -0.9}, "Ge 4s": {"electrons_per_atom": 0.6, "centre_eV": -8.89, "lower_mark_eV": -11.9, "upper_mark_eV": -4.8}, "Ge 4p": {"electrons_per_atom": 1.0, "centre_eV": -5.85, "lower_mark_eV": -9.8, "upper_mark_eV": -2.9}, "Se 4p": {"electrons_per_atom": 2.1, "centre_eV": -4.95, "lower_mark_eV": -7.3, "upper_mark_eV": -1.4}, "O 2p": {"electrons_per_atom": 4.9, "centre_eV": -2.92, "lower_mark_eV": -6.9, "upper_mark_eV": -0.8}}, "shares_within_0.3_eV_of_the_valence_band_top_percent": {"O 2p": 70, "Pb 6s": 12, "Se 4p": 6, "Pb 6p": 2, "the rest": 8}, "shares_within_0.3_eV_of_the_conduction_band_bottom_percent": {"Pb 6p": 38, "Se 4p": 29, "O 2p": 14, "Ge 4s": 2, "Pb 6s": 2, "the rest": 15}, "shares_of_the_highest_filled_state_percent": {"O 2p": 72, "Pb 6s": 8, "Se 4p": 8, "Pb 6p": 2, "the rest": 10}, "shares_of_the_lowest_empty_state_percent": {"Se 4p": 41, "Pb 6p": 26, "O 2p": 16, "Pb 6s": 1, "Ge 4s": 1, "the rest": 15}}, "structure": {"cell": {"a": 9.014, "b": 6.69, "c": 9.313, "beta": 96.36}, "sites": [["Pb", "4e", 0.4618, 0.2372, 0.0966], ["Ge", "2a", 0, 0, 0], ["Se", "4e", 0.1586, 0.1888, 0.2949], ["Se", "4e", 0.2389, 0.6894, 0.1317], ["O", "4e", 0.0338, 0.1176, 0.8236], ["O", "4e", 0.127, 0.1921, 0.1069], ["O", "4e", 0.1685, 0.6669, 0.4841], ["O", "4e", 0.3229, 0.1916, 0.813], ["O", "4e", 0.3475, 0.6373, 0.7246], ["O", "4e", 0.3711, 0.5624, 0.0487]], "relaxed_in": "r²SCAN", "starting_structure": "a calculated one from the Materials Project"}, "ground_state": {"method": "r²SCAN", "program": "our DFT code", "energy_above_hull_meV_per_atom": 0, "magnetic_order": "none"}, "notes_on_the_results": {"notes": ["The remaining notes are on the crystal's structure and ground state.", "The ground state's band edges weren't searched for again with spin–orbit coupling, so its gap with that may be too wide."]}, "run_times": {"this_property": ["Our DFT code, r²SCAN single point with density of states (38 atoms, 36 k-points, 378-point k-mesh for the density of states): 1.8 min on 16 vCPUs (AMD EPYC)."]}}